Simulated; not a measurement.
{"step": "Ti(CH3)Br3* + H* → TiBr3* + CH4*", "face": "γ-TiAl(110)", "about": "Part of a network of reactions for the thermal atomic layer deposition of TiAl on itself. The slab was cut from the crystal at rev-vdW-DF2's lattice (a = 2.808, c = 4.064 Å), and is 8.4 Å thick, with its lowest 57% of atoms held and Al outermost. Its indices are those of the usual four-atom cell, whose a is √2 times that one. In rev-vdW-DF2 it had the lowest surface energy, by only 1 to 3%, of 8 endings of 5 low-index faces that aren't polar, each in its smallest cell, at chemical potentials midway between those of the film's equilibria with its two neighbouring solids. In rev-vdW-DF2's tests of this slab with Cl, CO and an adatom, a finer k-mesh than the energies' moved an energy of adsorption by up to 0.02 eV (1.3%), a wider cell (where the site was the same) by 0.02 eV (1.4%), and more held layers by 0.09 eV (6.0%), where the percentages are of those energies' mean size. The film is taken to be this form of the crystal, though it may grow in another, or be amorphous. The clean slab has no moment in rev-vdW-DF2, but r²SCAN+rVV10 has a magnetic state that is 5 meV an atom lower, which isn't used.", "method": "Plane-wave PAW DFT in our DFT code. rev-vdW-DF2 made the structures and vibrations, from starts that learned potentials proposed, and r²SCAN+rVV10, optB88-vdW and RPBE are single points on those structures. optB88-vdW is close kin to rev-vdW-DF2, so their agreement shows little, and RPBE has no dispersion, so it binds large fragments too weakly. A star marks what is adsorbed. Each fragment is alone in its cell on a clean face, where a film that grows is crowded and rough. Energies are electronic, with no zero-point energy unless they say so. The slab is Al48Ti36, with its lowest 48 atoms held, in a cell of 1.37 nm² by 25 Å, with a dipole correction. Its k-mesh is 2×2 shifted for structures and 3×3 for energies, which are extrapolated from a Gaussian smearing of 0.2 eV. Each energy had a search for lower electronic states. rev-vdW-DF2's also tested for a magnet, and the other methods have spin only where it found one. Wavenumbers are with the slab held still, so by the reduced mass the stretch of a bond to one of its atoms is too low, by up to about half where that atom is much the lighter. Reactants and products are each at their lowest found, and apart, from runs that aren't among those timed here. Atoms count as bonded within 1.22 times the sum of their covalent radii plus 0.1 Å, and hollows of different stacking aren't told apart.", "search": "The learned potential PET-MAD began 18 scans and 40 guesses with the bonds half made, and refined the lowest, which it also tried at 24 other places. Another learned potential climbed from 32 copies of the lowest tops. DFT tried 3 of the lowest paths, and a lower one may exist. Moves between sites and conformers are taken to be faster than the step. One calculator jumped between all these structures, which is the likely cause of any warning on its trajectory's energy.", "known_errors": ["Against 15 barriers of small molecules on Ru, Rh, Ir and NiAl, derived from measurements (three are those of functionals that match molecular beams, one of them RPBE), the mean absolute error was 0.41 eV (46% of the mean size) in rev-vdW-DF2, 0.50 (55%) in r²SCAN+rVV10, 0.35 (39%) in optB88-vdW and 0.16 (18%) in RPBE. On average rev-vdW-DF2 put the 7 from the gas 0.56 eV (77%) too low, the 5 splittings on the surface 0.29 eV (31%) too low and the 3 recombinations 0.28 eV (22%) too high. In rev-vdW-DF2, 29 differences between them of over 0.2 eV (0.87 on average) were 58% off, and 86% had the right sign. So rev-vdW-DF2 missed our pass mark (0.2 eV and 25%, with differences under 50% off and 85% right in sign). RPBE met it. Trends between faces are barely tested. No measured case had a halogen, a precursor or a large ligand, or was on Mo or a silicide.", "In all 26 whole reactions that were checked against tabulated enthalpies (of metal halides, carbonyls and RuO₄), all four methods put the way from the gaseous precursor to the film too far uphill, by a mean 1.6 to 1.9 eV a molecule (47% to 57% of the mean size). Their spread doesn't show this error, and how it's shared among the steps is unknown.", "A random 162 steps were searched again on PET-MAD alone, about three times as hard and from another seed. In rev-vdW-DF2 its top was over 0.1 eV lower (about 14% of a typical barrier) in 24, and that much higher in 11. Only 10 of the lower ones were converged saddles that lead to the products, and those were at most 0.5 eV lower.", "As a test of the program alone, VASP made r²SCAN+rVV10 single points on the same structures for 1099 steps of smaller fragments without spin. Its barriers differed from our DFT code's by a mean 0.004 eV (0.6% of their mean size), and by at most 0.03."], "outcome": "The top is a saddle that was converged on DFT's forces, with a negative curvature along its mode. DFT relaxations from its two sides gave the structures before and after it. Those could stop at 0.05 eV/Å, so either may be a shelf and no true minimum.", "top_above_the_reactants_eV": {"rev-vdW-DF2": 1.48, "r²SCAN+rVV10": 1.56, "optB88-vdW": 1.46, "RPBE": 1.29, "range": "0.27 eV, 19% of their mean size (0.10 eV without RPBE)"}, "reaction_energy_eV": {"rev-vdW-DF2": 0.21, "r²SCAN+rVV10": 0.32, "optB88-vdW": 0.19, "RPBE": -0.3, "range": "0.62 eV, 243% of their mean size (0.13 eV without RPBE)", "signs": "differ, but only by RPBE's"}, "rates": {"about": "By transition-state theory, at kT/h over the highest in free energy of the top and the two sides, with no tunnelling, diffusion or count of equivalent paths. Where two fragments meet, a constant is per site, and is to be multiplied by both coverages. The adsorbate's atoms vibrate harmonically on a rigid slab, with imaginary modes and those under 50 cm⁻¹ raised to that, which understates the entropy of what is loosely bound.", "°C": [200, 300, 400], "forward": {"rev-vdW-DF2_zero_point_change_to_the_top_eV": -0.02, "rev-vdW-DF2_prefactor_over_the_top_at_300_°C_per_s": "2.0e+13", "log10_rate_constant_per_s": {"rev-vdW-DF2": [-2.2, 0.5, 2.5], "r²SCAN+rVV10": [-3.1, -0.2, 1.8], "optB88-vdW": [-2.1, 0.7, 2.6], "RPBE": [-0.3, 2.2, 3.9], "range": [2.8, 2.4, 2.1], "range_without_RPBE": [1.0, 0.9, 0.8]}}, "backward": {"rev-vdW-DF2_zero_point_change_to_the_top_eV": -0.11, "rev-vdW-DF2_prefactor_over_the_top_at_300_°C_per_s": "3.2e+09", "log10_rate_constant_per_s": {"rev-vdW-DF2": [-2.8, -0.7, 0.8], "r²SCAN+rVV10": [-2.5, -0.5, 0.9], "optB88-vdW": [-2.9, -0.8, 0.7], "RPBE": [-6.2, -3.5, -1.6], "range": [3.7, 3.0, 2.5], "range_without_RPBE": [0.4, 0.3, 0.2]}}}, "in_rev-vdW-DF2": {"apart": {"Ti(CH3)Br3*": "Ti to 4 Al and 1 Ti; Br to 1 Al (×3); C to 1 Al", "H*": "H to 1 Al and 2 Ti", "TiBr3*": "Ti to 4 Al and 1 Ti; Br to 1 Al (×3)", "CH4*": "no bond to the slab"}, "along_the_path": {"before": {"eV_against_the_top_on_the_structures_mesh": -0.18, "parting_Ti1–C5_Å": 2.16, "forming_C5–H9_Å": 2.16, "bonded": "Ti to 4 Al and 1 Ti; Br to 1 Al (×3); H to 1 Al"}, "top": {"eV_against_the_top_on_the_structures_mesh": 0.0, "parting_Ti1–C5_Å": 2.29, "forming_C5–H9_Å": 1.59, "bonded": "Ti to 4 Al and 1 Ti; Br to 1 Al (×3); H to 1 Al"}, "after": {"eV_against_the_top_on_the_structures_mesh": -1.26, "parting_Ti1–C5_Å": 4.69, "forming_C5–H9_Å": 1.1, "bonded": "Ti to 4 Al and 1 Ti; Br to 1 Al (×3)"}}, "at_the_top": {"bonds_to_the_slab_Å": {"Ti1–Al(s)": [2.74, 3.01, 3.02, 3.24], "Ti1–Ti(s)": [2.98], "Br2–Al(s)": [2.48], "Br3–Al(s)": [2.48], "Br4–Al(s)": [2.49], "H9–Al(s)": [1.86]}, "own_bonds_Å": {"Ti1–Br2": 2.67, "Ti1–Br3": 2.65, "Ti1–Br4": 2.72, "Ti1–C5": 2.29, "C5–H6": 1.1, "C5–H7": 1.1, "C5–H8": 1.11, "Ti1–H9": 1.79}, "bader_charge_e": -1.56, "bader_charges_e": {"Ti1": 1.32, "Br2": -0.72, "Br3": -0.71, "Br4": -0.74, "C5": -0.28, "H6": 0.02, "H7": 0.01, "H8": 0.01, "H9": -0.48}, "work_function_eV": {"clean": 4.29, "with_it": 4.63}, "d_band_centre_of_the_bonded_atoms_when_clean_eV": 1.13, "largest_move_of_a_slab_atom_Å": 0.17, "wavenumbers_cm-1": "777i 28 44 49 82 95 99 124 126 127 154 183 198 217 246 296 370 509 769 883 1154 1379 1406 1530 2898 3014 3058", "structure_Å": "Ti1 0.00 0.00 1.73; Br2 2.00 1.58 2.51; Br3 -1.78 -1.77 2.59; Br4 1.73 -1.92 2.60; C5 -0.99 1.22 3.40; H6 -2.04 1.08 3.68; H7 -0.73 2.28 3.38; H8 -0.35 0.69 4.14; H9 -1.44 1.05 1.89; Ti(s) 0.22 -0.31 -1.22; Al(s) 2.24 -1.74 0.17; Al(s) -1.88 -1.72 0.11; Al(s) 2.29 1.08 0.09; Al(s) -1.92 1.08 0.09"}}, "doubts": ["Some of these results are doubtful; see the notes after them."], "notes_on_the_results": {"doubts": ["TiBr3* has a moment, but r²SCAN+rVV10 would make the whole slab a magnet. So that method ran without spin, and its energy includes rev-vdW-DF2's change with spin, of -0.00 eV.", "TiBr3* has a moment in RPBE that differs from rev-vdW-DF2's by over 2 μB, so that energy may include the slab's own magnetism."]}, "run_times": ["a search for a fragment's poses with the learned potential PET-MAD (92 atoms): 612 s on 16 vCPUs (AMD EPYC).", "a search for a step's saddles with the learned potential PET-MAD (93 atoms): 1,587 s on 16 vCPUs (AMD EPYC).", "rev-vdW-DF2 search for a saddle and its ends in our DFT code, with the learned potential PET-MAD choosing the steps, 2 runs (93 atoms): 994 to 2,336 s each on 16 vCPUs (Intel Xeon).", "rev-vdW-DF2 relaxation of a slab in our DFT code (84 atoms): 24 s on 16 vCPUs (AMD EPYC).", "rev-vdW-DF2 single point on a slab in our DFT code, with a search for lower electronic states, 3 runs (84 to 93 atoms): 22 to 449 s each on 16 vCPUs (AMD EPYC, Intel Xeon).", "r²SCAN+rVV10 single point on a slab in our DFT code, with a search for lower electronic states, 2 runs (84 to 93 atoms): 85 to 134 s each on 16 vCPUs (AMD EPYC).", "optB88-vdW single point on a slab in our DFT code, with a search for lower electronic states, 2 runs (84 to 93 atoms): 35 to 108 s each on 16 vCPUs (AMD EPYC, Intel Xeon).", "RPBE single point on a slab in our DFT code, with a search for lower electronic states, 2 runs (84 to 93 atoms): 26 to 44 s each on 16 vCPUs (AMD EPYC).", "searches for saddles and their ends with a learned potential, and not DFT (93 atoms): 15 s on one shared H100.", "rev-vdW-DF2 force constants of an adsorbate by finite differences in our DFT code, 2 runs (93 atoms): 501 to 1,605 s each on 16 vCPUs (Intel Xeon)."]}